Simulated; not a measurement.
{"formula": "CuAl2", "space_group": "I4/mcm", "property": "surface energy and work function", "of": {"face": "(1 0 0)", "termination": "half a plane of Cu, with Al at 0.95 Å beneath it as cut"}, "method": {"name": "r²SCAN on a slab", "program": "dft", "known_error": "In our r²SCAN tests, work functions were 0.2 eV too low on average and up to 0.7 (37 faces of 16 crystals), and five elements' mean surface energies within 21% of measurement; compounds' are untested."}, "notes": ["The surface stress is rough: in our test on one face of a metal, it went from 0.8 to 1.9 N/m with the mesh and the thickness.", "The cut leaves half of one plane on each side, and a face that ends in a whole plane can have very different values.", "The slab is bare and stoichiometric. A learned potential (PET-OMat) chose its cut and starting positions, from which r²SCAN relaxed it. A reconstruction may have been missed, and no other thickness was tried.", "The remaining notes are on the crystal's structure and ground state.", "A real form can lie above another if it is made at high pressure or temperature. DFT can also misrank two forms, as r²SCAN puts rutile above anatase, and hcp Co above bcc."], "structure": {"cell": {"a": 5.997, "c": 4.805}, "sites": [["Cu", "4a", 0, 0, 0.25], ["Al", "8h", 0.1593, 0.6593, 0]], "relaxed_in": "r²SCAN", "starting_structure": "a measured one from the Crystallography Open Database", "slab": {"atoms": 60, "thickness_A": 15.0, "surface_cell": {"a": 4.8, "b": 11.99, "gamma": 90.0}}}, "values": {"surface_energy_J_per_m2": 1.5, "work_function_eV": 4.33, "tensile_surface_stress_averaged_over_directions_N_per_m": 0.2, "outer_atoms_move_out_from_slab_middle_A": {"Cu": -0.34}}, "ground_state": {"method": "r²SCAN", "program": "dft", "energy_above_hull_meV_per_atom": 52, "magnetic_order": "none"}, "notes_on_the_results": {"notes": ["The cut breaks 27.8 Cu–Al (2.56 Å) and 20.8 Al–Al (2.70 to 3.07 Å) bonds per nm², for the two new faces together.", "Another cut of this face gives 1.52 J/m², as the mean of its two sides.", "Another cut of this face gives 1.42 J/m², as the mean of its two sides.", "The remaining notes are on the crystal's structure and ground state.", "The crystal lies 52 meV per atom above another structure of this formula, one from the Materials Project in space group Fm-3m."]}, "run_times": {"this_property": ["The learned potential PET-OMat, first guess at the structure, which DFT may not use (6 atoms): 12 s on 4 vCPUs (AMD EPYC).", "The learned potential PET-OMat, screening and relaxations of candidate slabs, 3 runs (at most 112 atoms): from 33 s (1 face) to 2.2 min (13 faces) on 16 vCPUs (Intel Xeon), summing to 3.4 min.", "r²SCAN relaxation in a fixed cell, 5 runs (cell with vacuum): from 80 s (30 atoms, 56 k-points, 4 steps) to 7.1 min (60 atoms, 32 k-points, 4 steps) on 16 vCPUs, summing to 19 min.", "r²SCAN single point, 6 runs: from 38 s (24 atoms, 144 k-points, cell with vacuum) to 5.5 min (60 atoms, 60 k-points, cell with vacuum) on 16 vCPUs, summing to 11 min.", "r²SCAN single point, 3 runs (6 atoms): from 17 s (2,304 k-points) to 36 s (2,640 k-points) on 4 vCPUs (AMD EPYC), summing to 71 s.", "Together these used 9.0 vCPU-hours.", "These runs were for 5 cuts of its faces together."]}}